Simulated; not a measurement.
{"property": "capture of carriers at a defect's level", "host": "Hf₀.₅Zr₀.₅O₂ in hafnia's polar orthorhombic form, with Hf and Zr in alternate (001) planes", "formula": "HfZrO4", "space_group": "Pc", "defect": "Cr on a site of Hf", "symbol": "Cr_Hf", "level": "(0/-1)", "series": ["Capture at the levels of Cr_Hf in Hf₀.₅Zr₀.₅O₂ in hafnia's polar orthorhombic form, with Hf and Zr in alternate (001) planes", "Capture at the (0/-1) level of Cr_Hf in Hf₀.₅Zr₀.₅O₂ in hafnia's polar orthorhombic form, with Hf and Zr in alternate (001) planes, alone and with a neighbouring defect", "Capture at the (0/-1) level of defects on a site of Hf in Hf₀.₅Zr₀.₅O₂ in hafnia's polar orthorhombic form, with Hf and Zr in alternate (001) planes", "Capture at the (0/-1) level of Cr on a cation's site, in several hosts"], "method": "Every value is calculated by DFT, and not measured, in our plane-wave PAW DFT code. Each is under its method's name: the screened hybrid HSE06; DD-r²SCAN, which is r²SCAN with a share of 1/ε∞ = 0.205 of unscreened exact exchange; the middle-range hybrid HISS; or plain r²SCAN, whose gap is too narrow. The cell has 144 sites, on r²SCAN's lattice, with one mean-value k-point and smooth cutoffs centred on 510 eV (HSE06 and HISS) and 540 eV (DD-r²SCAN and r²SCAN). Each charge's start came from a search of many sites, shapes and spins in r²SCAN and HSE06. HSE06 relaxed those starts. To find two states that a downhill path joins, one charge's structure is then given the other charge and relaxed. Each method relaxed both states at those spins, and followed each along the line through the minima, with closed shells kept unpolarised. Lower electronic states were searched for at both minima's structures, and not at the other points. The points take a looser SCF tolerance than the default, which moved a test's energy by under 0.2 meV. Where the carrier leaves its orbital on the defect, the difference of the two curves is extended as a straight line. Levels have Kumagai and Oba's correction (Phys. Rev. B 89, 195205), and count from that method's own band edges. The ions beyond the cell are added, as a second vibration that a point charge displaces, to the relaxation energies, Huang–Rhys factors, light, barriers and cross-sections. Cross-sections follow Alkauskas, Yan and Van de Walle (Phys. Rev. B 90, 075202), on each method's anharmonic curves. All take HSE06's electron–phonon coupling with the bands within 26 meV of the edge, uncorrected for the cell's charge, and a point charge's Sommerfeld factor at HSE06's harmonic mean mass. That analysis is by our own code. There is no spin–orbit coupling, dispersion term, vibrational entropy or narrowing of the gap by vibrations.", "lab_check": {"result": "This kind missed most of the marks that were set before it was compared with measurements. Only its levels passed. The figures are HSE06's, mostly for Si, Ge and GaN, and no gate oxide or silicon nitride was checked.", "levels": "Passed in HSE06 and DD-r²SCAN, and missed in the other two. 55 of 57 were found, and missed by 0.13 eV on average (10% of the gap), and by up to 0.67. DD-r²SCAN's missed by 0.13, HISS's by 0.18 and r²SCAN's by 0.28. Differences within a host missed by 0.14 eV, which is 90% of their mean size, though those over 0.2 eV had the right sign in 93% of pairs. The only three in oxides (Ga₂O₃ and ZnO) were all about 0.4 eV too shallow (34 to 71% of their depth). HSE06's gaps of GaN and AlN are 8% too narrow, and the other hybrids' 5 to 16% too wide. Oxides' gaps may be further off.", "relaxation_energies": "Missed. 20 were too large by 0.17 eV on average (53% of the measured mean), as an offset and not a factor, and the other hybrids' were larger still. In GaN about 0.07 eV of that comes from how the measured ones are defined. Changes within a host were good to 28%, and those over 0.1 eV had the right sign in 96% of pairs. Ten phonon energies were 37% too low, largely as they leave out the ions beyond the cell.", "light": "Missed. All 16 energies were too low, by 0.45 eV on average (17%; DD-r²SCAN's missed by 12% and HISS's by 11%) and by up to 1.3 in ZnO, though changes over 0.2 eV within a host all had the right sign. Ten widths in GaN were within 11% on average, but their order was unreliable.", "cross_sections": "Missed badly. 30 of 44 got a value. The 16 that release under three times their relaxation energy were off by a median factor of 10, and by up to 10⁵. The other 14 were off by a median factor of about 6,000, and by up to 10¹⁰ or more, nearly all too low, as were all 7 at attractive centres.", "barriers": "Missed. The cross-sections' own had a value for only 11, which missed by 0.02 eV on average, or as much as their size. Of the 16 classical barriers on the curves, 8 were under 0.1 eV, and the rest were 0.12 to 2.3 eV. So a high barrier or a small cross-section here doesn't show that the real capture is slow."}, "known_error": "A random sample, of 69 levels of 25 defects, was repeated in HSE06 in a cell about twice as large, at one k-point. In gaps over 2 eV the levels moved by 0.3% of the gap on average, the relaxation energies by 1.5% of their mean and the barriers by 5% of theirs. In narrower gaps those were 1.3%, 7% and 27%, the last mostly in a few cases. Cross-sections typically moved under twofold, but at worst by over 10⁵ (in Ge). By the later, fuller set of those repeats, about one in nine distances between the minima, and one in seven Huang–Rhys factors, moved by 10% or more. Searching 26 crossings in all coordinates changed their barriers by about 20% of their mean, and lowered 5 by over 0.1 eV. In a small cell, VASP's HSE06 repeated 172 sums of the two relaxation energies to 0.3% of their mean in the wider gaps, and to 0.5% in the narrower. In one more it ended in another electronic state, and was 55% higher. A barrier that rests on an extended curve is rough. Searching 47 defects again, with three times the random moves, found a state that was over 0.1 eV lower at 5 of their 154 stable charges (3%), all in oxides.", "definitions": "Q is the mass-weighted distance along the straight line from the higher charge's minimum (x = 0) to the lower's (x = 1). A charge's relaxation energy is its energy at the other's structure above its own minimum. Its phonon energy is from the cell's curvature along Q about that minimum, and its Huang–Rhys factor counts the phonons in its relaxation. A barrier on the curves is the least classical energy at which the two states meet, with the carrier at its band's edge. Tunnelling or a crossing off the line can make a real activation energy far lower, and a repulsive centre's field adds to it. Marcus's is (released − λ)²/4λ, for the mean relaxation energy λ, where the two are within twofold. A capture is inverted if it releases more than the final charge's relaxation energy. Light's energies are vertical ones, between the level and that band's edge. They're given where they lie in the gap and both charges keep the carrier on the defect, and don't show that it glows. A width is at half height, for a Gaussian. It takes one vibration along the line for all those in the cell, and so is narrower than they would give wherever soft and stiff ones both take part. A cross-section is for direct capture by many phonons alone, into one final structure, and is the coefficient over √(3kT/m), with the density-of-states mass. It leaves out capture through excited or hydrogen-like states, other vibrations, Auger capture and light, so a real one can be far larger. The carrier is taken to be in its band, though many oxides trap holes by themselves. A host's atom between the sites, with an empty site beside it, has sometimes just swung aside by about 1 Å, with its bonds whole. A small v is a vacancy.", "notes_with_values_in_HSE06_unless_they_name_another_method": ["In this host HSE06 traps a hole with no defect, about 0.35 eV from its band's edge. So a defect binds one only by as much as its level is deeper than that."], "band_gap_eV": {"HSE06": 5.62, "DD-r²SCAN": 6.33, "HISS": 6.49, "r²SCAN": 4.47}, "level_above_valence_band_eV": {"HSE06": 1.66, "DD-r²SCAN": 1.8, "HISS": 1.8, "r²SCAN": 1.32}, "distance_between_the_minima_u½Å": {"HSE06": 2.49, "DD-r²SCAN": 2.49, "HISS": 2.52, "r²SCAN": 2.32}, "longest_move_of_an_atom_Å": {"HSE06": 0.24, "DD-r²SCAN": 0.24, "HISS": 0.25, "r²SCAN": 0.23}, "part_of_each_relaxation_energy_from_ions_beyond_the_cell_eV": 0.29, "states": [{"charge": 0, "net_spin_μB": 2, "structure_in_HSE06": "One Cr lies on a 7-fold site of Hf, with 6 O at 1.79 to 2.14 Å.", "relaxation_energy_eV": {"HSE06": 1.15, "DD-r²SCAN": 1.17, "HISS": 1.26, "r²SCAN": 1.0}, "phonon_energy_meV": {"HSE06": 40, "DD-r²SCAN": 40, "HISS": 42, "r²SCAN": 38}, "Huang_Rhys_factor": {"HSE06": 25.0, "DD-r²SCAN": 26.0, "HISS": 27.0, "r²SCAN": 22.0}}, {"charge": -1, "net_spin_μB": 3, "structure_in_HSE06": "One Cr lies on a 7-fold site of Hf, with 6 O at 1.93 to 2.22 Å.", "relaxation_energy_eV": {"HSE06": 1.37, "DD-r²SCAN": 1.4, "HISS": 1.49, "r²SCAN": 1.18}, "phonon_energy_meV": {"HSE06": 36, "DD-r²SCAN": 37, "HISS": 37, "r²SCAN": 36}, "Huang_Rhys_factor": {"HSE06": 33.0, "DD-r²SCAN": 34.0, "HISS": 36.0, "r²SCAN": 29.0}}], "electron_capture": {"reaction": "Cr_Hf(0) + e⁻ → Cr_Hf(-1)", "centre": "neutral", "energy_released_eV": {"HSE06": 3.96, "DD-r²SCAN": 4.53, "HISS": 4.69, "r²SCAN": 3.15}, "Marcus's_barrier_eV": {"HSE06": 1.45, "DD-r²SCAN": 2.05, "HISS": 2.0, "r²SCAN": 0.97}, "emitted_light_eV": {"HSE06": 2.6, "DD-r²SCAN": 3.14, "HISS": 3.2, "r²SCAN": 1.97}, "its_width_at_0_K_eV": {"HSE06": 0.63, "DD-r²SCAN": 0.64, "HISS": 0.66, "r²SCAN": 0.58}, "absorbed_light_that_frees_the_carrier_eV": {"HSE06": 5.11, "DD-r²SCAN": 5.7, "HISS": 5.95, "r²SCAN": 4.15}, "direct_multiphonon_cross_section_at_300_K_cm²": {"HSE06": "under 1e-24", "DD-r²SCAN": "under 1e-24", "HISS": "under 1e-24", "r²SCAN": 4e-22}, "in_HSE06": {"coupling_eV_per_u½Å": 0.022, "coupling_taken_at": "Cr_Hf(-1)", "Sommerfeld_factor_at_300_K": 1.0}}, "hole_capture": {"reaction": "Cr_Hf(-1) + h⁺ → Cr_Hf(0)", "centre": "attractive", "energy_released_eV": {"HSE06": 1.66, "DD-r²SCAN": 1.8, "HISS": 1.8, "r²SCAN": 1.32}, "barrier_rests_on_an_extended_curve_in": "r²SCAN", "barrier_on_the_curves_eV": {"HSE06": 0.08, "HISS": 0.08, "r²SCAN": 0.03}, "Marcus's_barrier_eV": {"HSE06": 0.03, "DD-r²SCAN": 0.05, "HISS": 0.03, "r²SCAN": 0.01}, "emitted_light_eV": {"HSE06": 0.51, "DD-r²SCAN": 0.63, "HISS": 0.54, "r²SCAN": 0.32}, "absorbed_light_that_frees_the_carrier_eV": {"HSE06": 3.02, "DD-r²SCAN": 3.2, "HISS": 3.29, "r²SCAN": 2.5}, "doubts_on_the_cross_section": "With the coupling at Cr_Hf(-1) instead, HSE06 gives 2.9e-16 cm². A value over 1.7e-14 cm² passes what s-wave scattering allows at 300 K, so it only shows that the capture is very fast.", "direct_multiphonon_cross_section_at_300_K_cm²": {"HSE06": 1.9e-14, "DD-r²SCAN": 7.7e-15, "HISS": 1.7e-14, "r²SCAN": 4.9e-14}, "its_range_among_the_hybrids_in_decades": 0.4, "in_HSE06": {"coupling_eV_per_u½Å": 0.024, "coupling_taken_at": "Cr_Hf(0)", "Sommerfeld_factor_at_300_K": 9.0, "coefficient_at_300_K_cm³_per_s": 1.4e-07, "cross_section_cm²": {"150 K": 2.5e-14, "450 K": 1.8e-14}, "its_activation_energy_near_300_K_eV": -0.01}}, "agreement_between_methods": {"the_level_lies": {"in the gap's lower half": "HSE06, DD-r²SCAN, HISS and r²SCAN"}, "the_lower_barrier_on_the_curves_is": {"the hole's": "HSE06, DD-r²SCAN, HISS and r²SCAN"}, "the_electron's_capture_is": {"inverted": "HSE06, DD-r²SCAN, HISS and r²SCAN"}, "the_hole's_capture_is": {"inverted": "HSE06, DD-r²SCAN, HISS and r²SCAN"}, "range_of_λ_among_the_hybrids_as_percent_of_its_mean": 9}, "atoms_in_HSE06": {"orbital_that_takes_the_carrier": "By Löwdin's projections at x = 0.5 and one k-point, which can make like atoms differ, it has 68% on Cr1 (mostly d), 10% on O1 (mostly p), 8% on O4 (mostly p) and 5% on O2 (mostly p), and 0% on the half of the atoms that is furthest from the defect.", "bonds_and_near_distances_that_change_most_Å_from_0_to_-1": ["O1–Cr1 1.786 → 2.041", "O4–Cr1 1.972 → 2.224", "Zr1–O1 2.325 → 2.121", "Hf2–O1 2.321 → 2.132", "Hf1–O4 2.395 → 2.232", "Zr1–O7 2.253 → 2.364"], "columns": "atom | place at x = 0, in Å from the defect's middle | move to x = 1, in Å | moments at x = 0 and 1, in μB | Bader charges likewise", "nearest_atoms": ["Cr1 | 0.00 0.00 0.00 | 0.00 0.05 0.09 | 1.98 2.80 | 2.14 1.93", "O1 | -0.99 -1.29 -0.75 | -0.07 -0.18 -0.04 | -0.03 0.02 | -1.19 -1.35", "O2 | 0.36 -0.86 1.62 | -0.01 -0.03 0.13 | 0.00 0.03 | -1.26 -1.31", "O3 | 1.54 -0.89 -0.79 | 0.00 0.03 0.00 | 0.02 0.02 | -1.30 -1.34", "O4 | 0.70 1.33 -1.27 | 0.14 0.16 -0.10 | -0.02 0.02 | -1.30 -1.38", "O5 | -1.50 1.08 1.04 | -0.03 0.01 0.04 | 0.01 0.01 | -1.34 -1.35", "O6 | 1.09 1.43 1.16 | -0.02 -0.01 -0.01 | 0.00 0.01 | -1.34 -1.35", "Hf1 | 2.43 2.49 -0.08 | -0.01 -0.02 -0.04 | 0.00 0.01 | 2.78 2.78", "Zr1 | -0.48 -2.53 -2.65 | -0.04 0.05 0.08 | 0.01 0.01 | 2.74 2.73", "Hf2 | -2.84 -2.51 -0.06 | 0.06 0.01 -0.03 | 0.00 0.01 | 2.78 2.77", "O7 | 1.08 -3.54 -3.92 | 0.01 -0.02 0.00 | 0.00 0.00 | -1.38 -1.39"]}, "curves_in_HSE06": {"columns": "x | Q in u½Å | the cell's energy in eV above its own minimum, of Cr_Hf(0) | of Cr_Hf(-1). Brackets mark a point that the curve leaves out, as one charge's electrons are changing their state there or before it, and a dash one that wasn't obtained.", "points": ["-1.19 | -2.97 | 2.650 | (6.590)", "-0.93 | -2.32 | 1.445 | 4.988", "-0.66 | -1.64 | 0.642 | 3.424", "-0.37 | -0.92 | 0.182 | 2.186", "0.00 | 0.00 | 0.000 | 1.080", "0.25 | 0.62 | 0.066 | 0.584", "0.50 | 1.25 | 0.246 | 0.251", "0.75 | 1.87 | 0.517 | 0.061", "1.00 | 2.49 | 0.863 | 0.000", "1.38 | 3.43 | 1.509 | 0.136", "1.79 | 4.46 | (2.192) | 0.607", "2.19 | 5.46 | – | 1.420", "2.58 | 6.44 | – | 2.629"]}, "host_crystal": {"primitive_cell_Å": ["0.0000 5.0511 0.0000", "-0.0077 0.0000 5.0781", "5.2654 0.0000 -0.0080"], "supercell_matrix": [[-2, 1, -1], [1, -2, -1], [-1, -2, 1]], "nearest_image_Å": 12.5, "means_over_directions_in_r²SCAN": {"optical_permittivity": 4.88, "static_permittivity": 23.6, "mean_longitudinal_optical_phonon_meV": 83}, "masses_of_one_band_and_valley_in_HSE06": {"electron": {"density_of_states": 1.8, "harmonic_mean": 1.8}, "hole": {"density_of_states": 2.5, "harmonic_mean": 1.7}}}, "run_times": ["HSE06 relaxation and search for lower electronic states in our DFT code, 3 runs (144 atoms): 32 to 46 s each on one H100.", "HSE06 in our DFT code: both charges' relaxations, the points of both curves, and the searches for lower electronic states (144 atoms): 296 s on one H100.", "HSE06 relaxation of the perfect supercell, and band edges in the primitive cell, in our DFT code (144 atoms): 24 s on one H200.", "HSE06 electron–phonon couplings with the band edges in our DFT code (144 atoms): 197 s on one H100.", "DD-r²SCAN in our DFT code: both charges' relaxations, the points of both curves, and the searches for lower electronic states (144 atoms): 361 s on one H100.", "DD-r²SCAN relaxation of the perfect supercell, and band edges in the primitive cell, in our DFT code (144 atoms): 24 s on one H200.", "HISS in our DFT code: both charges' relaxations, the points of both curves, and the searches for lower electronic states (144 atoms): 397 s on one H100.", "HISS relaxation of the perfect supercell, and band edges in the primitive cell, in our DFT code (144 atoms): 34 s on one H200.", "r²SCAN in our DFT code: both charges' relaxations, the points of both curves, and the searches for lower electronic states (144 atoms): 1,199 s on 32 vCPUs (AMD EPYC 9755).", "r²SCAN relaxation of the perfect supercell, and band edges in the primitive cell, in our DFT code (144 atoms): 17 s on 32 vCPUs (AMD EPYC)."]}